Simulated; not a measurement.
{"material": "amorphous Hf₀.₆Sc₀.₄O₁.₈ on monolayer WSe₂", "family": "amorphous insulators on monolayer channels", "design": {"channel": "WSe2", "host": "Hf", "guest": "Sc", "share": 0.4, "nitrogen": 0}, "what": "one periodic stack of amorphous Hf₀.₆Sc₀.₄O₁.₈ and monolayer WSe₂, with two interfaces", "formula": "Hf27Sc18W12H8O85Se24", "method": "A stack is periodic, with one perfect trigonal prismatic sheet of 12 formula units between the two faces of a film of the insulator. The film was melted and quenched alone by the learned potential PET-MAD, with every mass set to 25 u, and four hydrogens on each face, which extra anions balance (two H₂O in an oxide). Restraints kept it within 21 Å, the anions apart, and each hydrogen on an anion near its face. That potential, with D3's dispersion, laid the sheet on the film and set the stack's height. Then r²SCAN+rVV10 relaxed its atoms for up to about eight steps at Γ, and r²SCAN at one other k-point lined up the sheet and the film's middle by the potentials at their atoms. The insulator's edges are medians over 6 cells of the glass alone, which PET-MAD quenched and r²SCAN relaxed. They are from PBE0 with 1/ε∞ of exact exchange, in one snapshot of PET-MAD's zero-point and 300 K vibrations. The sheet is cut from the 2H crystal, as r²SCAN+rVV10 relaxes that. Its edges are the free sheet's in HSE06, each moved as spin–orbit coupling moves r²SCAN's. The code is our DFT code, but for the crystal, the spin–orbit shifts and the glass's ε∞, which are VASP's.", "check_against_measurements": {"summary": "This method failed its check, against 20 barriers for holes by photoemission on MoS₂ and WS₂ of one or more layers. A change of insulator was 1.31 eV off (root mean square), where 0.5 was allowed and predicting no change gives 1.28. The values were 1.0 eV off, and the worst, one each of TiO₂ and ZnO, 2.5 eV. Three changes of channel on silica were 0.95 eV off, against 0.57. Six conduction edges by internal photoemission were from 0.4 eV too low to 1.4 eV too high. These figures are from before hydrogen was tethered to the anions in the melt. The channel's gap, which the barrier for electrons subtracts, is unchecked, as are the density, the permittivity and the bonds.", "properties": {}}, "caveats": ["The barriers rest on the dipoles of the film's faces, which the potential and the assumed amount of hydrogen set, and the standard errors leave that out. The potential feels no long-range field, and nothing keeps a film unpolarised. So a stack's barriers are for the film's middle, between faces whose own can differ by 2 eV. An insulator that is grown on a sheet may meet it quite differently, and its screening of the sheet's gap isn't included.", "A stack has a gap if r²SCAN gives it over 0.3 eV at its one k-point. The others are averaged in, and the mean is unsound if they are the majority.", "By our own rule, a cell is partly crystallised if its cations' strongest Bragg peak is over half a perfect crystal's. Glassy ones have 0.15 to 0.4 of it, and some lie between.", "The hybrid's gaps of these glasses can miss those of real films by about 2 eV either way. Silica's is 9.9 eV against a measured 8.9 (Afanas'ev and Stesmans, 2000).", "The quick quench leaves defects in some films, such as molecules of water, or silicon with under four anions."], "this_stack": {"electron_barrier_ev": 1.92, "hole_barrier_ev": 2.392, "r2scan_gap_at_one_k_point_ev": 2.274}, "mean_of_all_stacks": {"electron_barrier_ev": 1.854, "hole_barrier_ev": 2.458, "percent_with_a_gap": 100.0}, "partly_crystallised": false, "strongest_bragg_peak_of_the_cations": 0.288, "closest_pair_across_without_hydrogen": {"atoms": "Se–O", "angstrom": 2.91}, "hydrogens_on_no_anion": 0, "quench_ps": 14.4, "structure_from_learned_potential": {"lattice_angstrom": [[11.424, 0.0, 0.0], [-5.712, 9.894, 0.0], [0.0, 0.0, 23.267]], "sites_fractional": [["W", 0.2024, 0.6682, 0.0762], ["Se", 0.8694, 0.3341, 0.004], ["Se", 0.8704, 0.3355, 0.1456], ["W", 0.3673, 0.0009, 0.0762], ["Se", 0.0369, 0.6699, 0.0043], ["Se", 0.0347, 0.6678, 0.1466], ["W", 0.2032, 0.1688, 0.0768], ["Se", 0.8687, 0.8354, 0.0047], ["Se", 0.8685, 0.8347, 0.1481], ["W", 0.3694, 0.5022, 0.0761], ["Se", 0.0381, 0.1681, 0.0057], ["Se", 0.0364, 0.1696, 0.1481], ["W", 0.5355, 0.8344, 0.0771], ["Se", 0.2037, 0.5026, 0.0045], ["Se", 0.2023, 0.5016, 0.1477], ["W", 0.5348, 0.3351, 0.0753], ["Se", 0.2021, 0.0021, 0.0047], ["Se", 0.2013, 0.0011, 0.1477], ["W", 0.702, 0.6691, 0.076], ["Se", 0.3682, 0.335, 0.0043], ["Se", 0.3698, 0.3361, 0.1474], ["W", 0.8705, 0.0019, 0.0767], ["Se", 0.5357, 0.6691, 0.0047], ["Se", 0.536, 0.6681, 0.1481], ["W", 0.7021, 0.1684, 0.0756], ["Se", 0.3697, 0.835, 0.0049], ["Se", 0.368, 0.8346, 0.1483], ["W", 0.8695, 0.5022, 0.0747], ["Se", 0.5347, 0.1672, 0.0042], ["Se", 0.5341, 0.1677, 0.146], ["W", 0.0351, 0.8356, 0.076], ["Se", 0.7021, 0.5024, 0.004], ["Se", 0.7026, 0.5016, 0.1463], ["W", 0.0376, 0.3355, 0.0756], ["Se", 0.7032, 0.001, 0.0062], ["Se", 0.7035, 0.0032, 0.1474], ["O", 0.9545, 0.4847, 0.5312], ["O", 0.9972, 0.7101, 0.6277], ["Sc", 0.5552, 0.3769, 0.6421], ["Hf", 0.4494, 0.9926, 0.5396], ["Sc", 0.1362, 0.8799, 0.5718], ["Hf", 0.6997, 0.0107, 0.3347], ["Sc", 0.0345, 0.3784, 0.5733], ["Sc", 0.296, 0.7735, 0.4446], ["O", 0.3974, 0.4486, 0.5064], ["O", 0.6626, 0.6666, 0.3479], ["O", 0.2117, 0.0991, 0.5514], ["Hf", 0.0497, 0.0807, 0.5009], ["Hf", 0.7935, 0.1441, 0.8433], ["O", 0.5599, 0.5122, 0.7047], ["Hf", 0.8564, 0.8171, 0.3784], ["O", 0.9857, 0.0074, 0.4184], ["Hf", 0.2427, 0.7268, 0.7645], ["O", 0.1832, 0.1721, 0.834], ["O", 0.9275, 0.1336, 0.8921], ["Sc", 0.5176, 0.2092, 0.2946], ["O", 0.2466, 0.5857, 0.7147], ["O", 0.5928, 0.8165, 0.7148], ["O", 0.1776, 0.7817, 0.2836], ["O", 0.3977, 0.7093, 0.8005], ["O", 0.6492, 0.3699, 0.3606], ["Sc", 0.3174, 0.2777, 0.3618], ["O", 0.6236, 0.0634, 0.4708], ["Sc", 0.4788, 0.8464, 0.6514], ["O", 0.0306, 0.5779, 0.755], ["Hf", 0.6409, 0.8776, 0.4802], ["O", 0.8609, 0.9125, 0.6525], ["Sc", 0.3545, 0.5041, 0.5835], ["O", 0.3904, 0.1084, 0.7824], ["O", 0.7634, 0.3285, 0.4588], ["O", 0.9963, 0.4235, 0.659], ["Sc", 0.026, 0.6572, 0.3368], ["O", 0.447, 0.4702, 0.3906], ["O", 0.1881, 0.3747, 0.6333], ["Hf", 0.186, 0.1856, 0.6345], ["O", 0.7363, 0.2879, 0.848], ["O", 0.7882, 0.5705, 0.4852], ["O", 0.8297, 0.2225, 0.5659], ["Hf", 0.3759, 0.8375, 0.2854], ["O", 0.6502, 0.5226, 0.5792], ["O", 0.6031, 0.9962, 0.5952], ["O", 0.4538, 0.8248, 0.5057], ["Hf", 0.1056, 0.3787, 0.717], ["O", 0.106, 0.6942, 0.4229], ["O", 0.8419, 0.9494, 0.3239], ["Sc", 0.3269, 0.0179, 0.6986], ["O", 0.1645, 0.7556, 0.8427], ["O", 0.7583, 0.404, 0.631], ["O", 0.6523, 0.0885, 0.7747], ["O", 0.6779, 0.8166, 0.559], ["Hf", 0.4431, 0.6085, 0.7281], ["O", 0.0307, 0.8434, 0.3448], ["O", 0.5562, 0.3554, 0.4649], ["O", 0.6356, 0.148, 0.3483], ["O", 0.6946, 0.2936, 0.2514], ["O", 0.7215, 0.7511, 0.4539], ["Hf", 0.0051, 0.7767, 0.8059], ["Hf", 0.6869, 0.544, 0.7732], ["Sc", 0.7264, 0.4081, 0.541], ["O", 0.7942, 0.1076, 0.6683], ["O", 0.758, 0.4126, 0.7463], ["O", 0.0468, 0.2741, 0.4877], ["Sc", 0.8722, 0.0278, 0.7196], ["Hf", 0.9365, 0.5389, 0.4519], ["O", 0.4045, 0.8868, 0.726], ["O", 0.592, 0.8538, 0.3907], ["O", 0.959, 0.4595, 0.3785], ["O", 0.5949, 0.6507, 0.8025], ["Hf", 0.4773, 0.6536, 0.3632], ["Hf", 0.6531, 0.5177, 0.408], ["O", 0.1523, 0.9892, 0.6485], ["O", 0.5757, 0.9421, 0.2704], ["O", 0.1635, 0.3242, 0.3738], ["O", 0.5515, 0.1953, 0.6887], ["O", 0.3931, 0.1473, 0.3694], ["O", 0.2424, 0.2248, 0.456], ["O", 0.3494, 0.8833, 0.3679], ["O", 0.9548, 0.3072, 0.7853], ["O", 0.3283, 0.6143, 0.4218], ["O", 0.2504, 0.8578, 0.5147], ["O", 0.3222, 0.2067, 0.6983], ["O", 0.3834, 0.668, 0.2968], ["Sc", 0.82, 0.3357, 0.3251], ["Sc", 0.5662, 0.8885, 0.7871], ["Hf", 0.333, 0.2599, 0.7805], ["O", 0.434, 0.6524, 0.6409], ["O", 0.614, 0.978, 0.8735], ["O", 0.8101, 0.9951, 0.8012], ["O", 0.8319, 0.0262, 0.5027], ["Hf", 0.0082, 0.1415, 0.3541], ["Hf", 0.24, 0.4199, 0.4577], ["O", 0.9974, 0.8764, 0.8738], ["Hf", 0.3915, 0.2615, 0.5173], ["Hf", 0.995, 0.0333, 0.8434], ["O", 0.9803, 0.9288, 0.7649], ["O", 0.0134, 0.133, 0.5839], ["Sc", 0.839, 0.2036, 0.4762], ["Hf", 0.8057, 0.014, 0.5938], ["O", 0.354, 0.9354, 0.6187], ["Sc", 0.9824, 0.8471, 0.6836], ["O", 0.4301, 0.3291, 0.2839], ["O", 0.2134, 0.5057, 0.5323], ["O", 0.1628, 0.1109, 0.3216], ["O", 0.3718, 0.0259, 0.2684], ["Hf", 0.2302, 0.973, 0.3303], ["Sc", 0.6941, 0.1955, 0.6324], ["Hf", 0.9067, 0.4508, 0.8182], ["O", 0.8876, 0.1951, 0.2897], ["O", 0.4133, 0.102, 0.4803], ["O", 0.0651, 0.1828, 0.7071], ["Hf", 0.9155, 0.5418, 0.6772], ["O", 0.9256, 0.5134, 0.2753], ["O", 0.8518, 0.1518, 0.3927], ["O", 0.3772, 0.3278, 0.6002], ["O", 0.8468, 0.595, 0.8341], ["O", 0.2973, 0.4134, 0.7564], ["O", 0.1542, 0.8445, 0.7404], ["O", 0.8612, 0.6725, 0.7281], ["O", 0.972, 0.8766, 0.5312], ["O", 0.5328, 0.3664, 0.8058], ["O", 0.8533, 0.6272, 0.3848], ["Hf", 0.5905, 0.2213, 0.7746], ["Sc", 0.7719, 0.7112, 0.5372], ["Hf", 0.5711, 0.1963, 0.4253], ["O", 0.0359, 0.4992, 0.8835], ["O", 0.5517, 0.227, 0.5705], ["H", 0.8966, 0.1919, 0.2486], ["H", 0.4922, 0.4234, 0.2769], ["H", 0.7219, 0.375, 0.2297], ["H", 0.9393, 0.5332, 0.2349], ["H", 0.5511, 0.6336, 0.8394], ["H", 0.6118, 0.936, 0.9097], ["H", 0.1415, 0.6878, 0.8728], ["H", 0.0796, 0.4503, 0.8959]]}, "structure_after_r2scan": {"lattice_angstrom": [[11.424, 0.0, 0.0], [-5.712, 9.894, 0.0], [0.0, 0.0, 23.267]], "sites_fractional": [["W", 0.2087, 0.6356, 0.0739], ["Se", 0.8754, 0.3021, 0.0014], ["Se", 0.8766, 0.3028, 0.1445], ["W", 0.3743, 0.9693, 0.0739], ["Se", 0.0432, 0.6383, 0.0019], ["Se", 0.0419, 0.6366, 0.1447], ["W", 0.2103, 0.136, 0.0742], ["Se", 0.8752, 0.8031, 0.0017], ["Se", 0.8756, 0.8026, 0.1464], ["W", 0.3759, 0.4695, 0.0736], ["Se", 0.0447, 0.1349, 0.0028], ["Se", 0.0436, 0.1369, 0.146], ["W", 0.5426, 0.803, 0.0752], ["Se", 0.2093, 0.4697, 0.0017], ["Se", 0.2087, 0.4685, 0.1455], ["W", 0.5421, 0.3022, 0.0728], ["Se", 0.2088, 0.9696, 0.0015], ["Se", 0.2078, 0.969, 0.146], ["W", 0.7092, 0.6378, 0.0735], ["Se", 0.3753, 0.3026, 0.0014], ["Se", 0.3769, 0.3032, 0.1453], ["W", 0.877, 0.9692, 0.0744], ["Se", 0.5423, 0.6376, 0.0022], ["Se", 0.5422, 0.6353, 0.1462], ["W", 0.7086, 0.1358, 0.0736], ["Se", 0.3762, 0.8028, 0.0027], ["Se", 0.3742, 0.803, 0.1465], ["W", 0.8762, 0.4697, 0.0727], ["Se", 0.5414, 0.1348, 0.0013], ["Se", 0.5412, 0.1353, 0.1447], ["W", 0.0418, 0.8039, 0.0737], ["Se", 0.7092, 0.4706, 0.0012], ["Se", 0.7089, 0.4706, 0.1436], ["W", 0.0429, 0.3023, 0.0731], ["Se", 0.7099, 0.9681, 0.0035], ["Se", 0.7109, 0.971, 0.1462], ["O", 0.9515, 0.493, 0.5316], ["O", 0.9962, 0.7201, 0.6292], ["Sc", 0.5513, 0.3833, 0.6435], ["Hf", 0.448, 0.0007, 0.5401], ["Sc", 0.1355, 0.8896, 0.5736], ["Hf", 0.6968, 0.0154, 0.3343], ["Sc", 0.0322, 0.3878, 0.5739], ["Sc", 0.2929, 0.7791, 0.446], ["O", 0.3955, 0.4561, 0.5068], ["O", 0.6606, 0.6731, 0.3493], ["O", 0.2097, 0.1074, 0.5524], ["Hf", 0.0478, 0.0892, 0.5014], ["Hf", 0.7912, 0.1533, 0.8452], ["O", 0.5604, 0.5226, 0.7057], ["Hf", 0.8551, 0.824, 0.3792], ["O", 0.9834, 0.0143, 0.4191], ["Hf", 0.2411, 0.7362, 0.7655], ["O", 0.1827, 0.1844, 0.834], ["O", 0.9272, 0.1451, 0.8932], ["Sc", 0.5171, 0.2146, 0.2949], ["O", 0.2465, 0.5988, 0.7144], ["O", 0.5897, 0.8289, 0.7149], ["O", 0.1757, 0.7875, 0.2842], ["O", 0.3964, 0.7186, 0.801], ["O", 0.6487, 0.3752, 0.3605], ["Sc", 0.3147, 0.2829, 0.3625], ["O", 0.6226, 0.0718, 0.4719], ["Sc", 0.4734, 0.8536, 0.6522], ["O", 0.0293, 0.5886, 0.7556], ["Hf", 0.6404, 0.8871, 0.4804], ["O", 0.8601, 0.9242, 0.6537], ["Sc", 0.3525, 0.5129, 0.5835], ["O", 0.3894, 0.1201, 0.7831], ["O", 0.7609, 0.3362, 0.4593], ["O", 0.9948, 0.4344, 0.6596], ["Sc", 0.0233, 0.6628, 0.3371], ["O", 0.4429, 0.476, 0.3915], ["O", 0.1864, 0.3851, 0.6336], ["Hf", 0.1845, 0.1956, 0.6352], ["O", 0.7364, 0.2993, 0.8489], ["O", 0.7833, 0.577, 0.4857], ["O", 0.8272, 0.2323, 0.5663], ["Hf", 0.3734, 0.8427, 0.2865], ["O", 0.648, 0.5308, 0.5801], ["O", 0.601, 0.0053, 0.5972], ["O", 0.453, 0.8331, 0.5067], ["Hf", 0.1057, 0.3901, 0.7173], ["O", 0.1036, 0.7005, 0.4233], ["O", 0.8392, 0.9545, 0.3246], ["Sc", 0.3243, 0.0274, 0.6998], ["O", 0.1623, 0.7629, 0.8439], ["O", 0.7563, 0.4135, 0.6321], ["O", 0.6523, 0.1008, 0.7751], ["O", 0.6768, 0.8267, 0.5594], ["Hf", 0.4433, 0.6184, 0.7281], ["O", 0.0285, 0.8494, 0.3448], ["O", 0.5521, 0.3618, 0.4643], ["O", 0.6333, 0.1531, 0.3494], ["O", 0.6935, 0.2926, 0.2513], ["O", 0.721, 0.7615, 0.4549], ["Hf", 0.0049, 0.7883, 0.8074], ["Hf", 0.6862, 0.5554, 0.7749], ["Sc", 0.7251, 0.4165, 0.5423], ["O", 0.7952, 0.1196, 0.6689], ["O", 0.7573, 0.4237, 0.7475], ["O", 0.0449, 0.2817, 0.4881], ["Sc", 0.8726, 0.0408, 0.7207], ["Hf", 0.932, 0.5461, 0.4521], ["O", 0.4027, 0.8982, 0.7273], ["O", 0.5889, 0.8606, 0.3911], ["O", 0.9564, 0.4656, 0.3793], ["O", 0.594, 0.6627, 0.8027], ["Hf", 0.4753, 0.6601, 0.3639], ["Hf", 0.6494, 0.5218, 0.4072], ["O", 0.1509, 0.9997, 0.6503], ["O", 0.5722, 0.9504, 0.2702], ["O", 0.1606, 0.3296, 0.3746], ["O", 0.5507, 0.2067, 0.6898], ["O", 0.3911, 0.1529, 0.3698], ["O", 0.2407, 0.2315, 0.4565], ["O", 0.3478, 0.8891, 0.3689], ["O", 0.9521, 0.3173, 0.7843], ["O", 0.3267, 0.6215, 0.4224], ["O", 0.249, 0.8663, 0.5157], ["O", 0.3226, 0.2193, 0.6988], ["O", 0.3828, 0.6744, 0.2975], ["Sc", 0.8181, 0.3399, 0.3258], ["Sc", 0.5619, 0.9004, 0.7871], ["Hf", 0.3333, 0.2718, 0.7812], ["O", 0.433, 0.6605, 0.6415], ["O", 0.6111, 0.987, 0.8742], ["O", 0.8107, 0.0077, 0.8023], ["O", 0.8307, 0.0356, 0.5034], ["Hf", 0.0055, 0.1477, 0.3537], ["Hf", 0.2389, 0.4276, 0.4577], ["O", 0.9993, 0.89, 0.8749], ["Hf", 0.3899, 0.2692, 0.5179], ["Hf", 0.995, 0.0452, 0.8441], ["O", 0.9791, 0.9399, 0.7659], ["O", 0.0118, 0.1425, 0.5845], ["Sc", 0.8381, 0.2124, 0.4762], ["Hf", 0.8039, 0.0232, 0.5947], ["O", 0.3513, 0.9458, 0.6195], ["Sc", 0.9799, 0.8568, 0.6848], ["O", 0.4291, 0.3338, 0.2852], ["O", 0.2112, 0.5142, 0.5321], ["O", 0.16, 0.1167, 0.3226], ["O", 0.3691, 0.0318, 0.2687], ["Hf", 0.2281, 0.9787, 0.3305], ["Sc", 0.6938, 0.2053, 0.634], ["Hf", 0.9065, 0.4608, 0.8189], ["O", 0.8846, 0.1998, 0.2903], ["O", 0.4112, 0.1094, 0.4811], ["O", 0.0656, 0.1947, 0.7077], ["Hf", 0.913, 0.5513, 0.6786], ["O", 0.9217, 0.5169, 0.2765], ["O", 0.8481, 0.1563, 0.393], ["O", 0.375, 0.3372, 0.6007], ["O", 0.8469, 0.6062, 0.835], ["O", 0.2963, 0.4247, 0.7562], ["O", 0.153, 0.8551, 0.7417], ["O", 0.8601, 0.6831, 0.7293], ["O", 0.97, 0.8851, 0.5325], ["O", 0.5324, 0.3783, 0.8068], ["O", 0.8512, 0.6336, 0.3859], ["Hf", 0.5901, 0.2331, 0.7758], ["Sc", 0.769, 0.7191, 0.5379], ["Hf", 0.5687, 0.2029, 0.4259], ["O", 0.0397, 0.5051, 0.8821], ["O", 0.5495, 0.237, 0.5712], ["H", 0.8907, 0.1988, 0.2488], ["H", 0.481, 0.4257, 0.272], ["H", 0.7237, 0.375, 0.2297], ["H", 0.9345, 0.5366, 0.236], ["H", 0.5471, 0.6517, 0.8385], ["H", 0.6091, 0.9378, 0.9082], ["H", 0.1403, 0.6951, 0.8739], ["H", 0.0828, 0.4566, 0.896]]}, "definitions": "The barrier for holes is the channel's valence edge less the insulator's, and that for electrons is the insulator's conduction edge less the channel's. By our own rule, the glass's valence edge passes over one filled level for every 20 anions, which in oxides usually puts it 0.2 to 0.7 eV under the highest, and with nitrogen can put it further. Its conduction edge passes over up to as many empty levels that are spread over fewer than ten atoms.", "run_times": ["r²SCAN and HSE06 on the channel in our DFT code, 2 runs (3 to 12 atoms): 24 to 45 s each on 16 vCPUs (AMD EPYC, Intel Xeon).", "melt, quench and vibrations of the glass with PET-MAD, 6 runs (98 atoms): 1,134 to 1,281 s each on 4 vCPUs (Intel Xeon).", "r²SCAN relaxation of the glass in our DFT code, 6 runs (98 atoms): 154 to 332 s each on 16 vCPUs (AMD EPYC, Intel Xeon).", "levels of the glass in our DFT code, once with HSE06 and twice with dielectric-dependent PBE0, 6 runs (98 atoms): 350 to 711 s each on 16 vCPUs (AMD EPYC, Intel Xeon).", "melt and quench of the film with PET-MAD, 16 runs (138 atoms): 1,735 to 2,803 s each on 4 vCPUs (AMD EPYC).", "relaxation of the sheet on the film with PET-MAD and D3, 16 runs (174 atoms): 469 to 743 s each on 4 vCPUs (AMD EPYC).", "r²SCAN+rVV10 relaxation of the stack in our DFT code, 16 runs (174 atoms): 105 to 289 s each on 16 vCPUs (AMD EPYC, Intel Xeon)."]}